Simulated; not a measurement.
{"material": "amorphous Ti₀.₉B₀.₁O₁.₉₅ on 4H-SiC", "family": "amorphous insulators on GaN and silicon carbide", "design": {"channel": "4H-SiC", "host": "Ti", "guest": "B", "share": 0.1, "nitrogen": 0}, "what": "one cell of amorphous Ti₀.₉B₀.₁O₁.₉₅", "formula": "Ti32B4O70", "method": "Quenched from the melt with the learned potential PET-MAD, which also gave the vibrations, and relaxed with its cell in r²SCAN (our DFT code). The gap with vibrations is from one snapshot, so its difference from the gap at rest is noisy. A gap is at Γ. It passes over one filled level for every 20 anions, and up to as many empty ones that are spread over fewer than ten atoms. The number of empty levels that are passed over is 1 in r²SCAN, 1 in HSE06, and in dielectric-dependent PBE0 1 at rest and 4 in the snapshot. So those four gaps may not all end on the same level. With 1 empty level passed over in each, and the same filled ones, the gaps would be 3.54, 4.74, 5.63 and 5.39 eV. Our DFT code is version 0.2.0, and VASP is version 6.6.1, in our patched build r10. PET-MAD gives forces in two ways, as the gradient of its energy and by a quicker direct prediction, which needn't agree with it. This cell was quenched with the gradient, and the glasses in the method's own check against measurements with the direct forces. The optical permittivity is from r²SCAN in VASP.", "check_against_measurements": {"summary": "Barriers for holes were compared with 18 photoemission values from three groups, mostly of simple oxides on GaN. A change of insulator within one group's values was 0.63 eV off, against 1.03 eV for predicting no change, but among the metal oxides alone it was hardly better than predicting no change. Barriers for electrons failed the same check (1.6 eV off, no better than no change), and oxynitrides, the interface's own dipole and the other properties are unchecked.", "properties": {"barrier for holes": {"bar": "missed, with an error in a change of 0.63 eV, where 0.5 was allowed and predicting no change gives 1.03", "least_change_taken_as_resolved": "0.65 eV"}}, "failed": {"barrier for electrons": "an error in a change of 1.63 eV, against a bar of 0.50 and 1.60 for predicting no change"}}, "known_limit": "Against 12 measured cases on GaN and SiC, ten of this method's conduction edges were within about 0.8 eV, as often high as low. MgO's was about 3 eV too low, and that of an oxide of Al and Ti 1.5 eV too high. So a change in the barrier for electrons between insulators was no better than predicting none.", "caveats": ["By our own rule, a cell is partly crystallised if its cations' strongest Bragg peak is over half a perfect crystal's. Glassy ones have 0.15 to 0.4 of it, and some lie between.", "The hybrid's gaps of these glasses can miss those of real films by about 2 eV either way. Silica's is 9.9 eV against a measured 8.9 (Afanas'ev and Stesmans, 2000), and MgO's barriers on GaN are 2.3 eV for holes and 0.1 for electrons, against a measured 1.2 and 2.8 (Supardan and colleagues, 2019)."], "quench_ps": 14.4, "partly_crystallised": false, "density_g_cm3": 2.744, "optical_permittivity_zz": 3.804, "gap_ev": {"r2scan": 3.541, "hse06": 4.736, "dielectric_dependent_pbe0": 5.629, "dielectric_dependent_pbe0_with_vibrations": null}, "cations": {"B": {"anions_around": 3.0, "median_bond_angstrom": 1.374}, "Ti": {"anions_around": 4.688, "median_bond_angstrom": 1.838}}, "largest_force_left_ev_angstrom": 0.057, "structure_from_learned_potential": {"lattice_angstrom": [[11.763, 0.0, 0.0], [0.0, 11.763, 0.0], [0.0, 0.0, 11.763]], "sites_fractional": [["Ti", 0.626, 0.2843, 0.2317], ["O", 0.7062, 0.3584, 0.3396], ["O", 0.1837, 0.3518, 0.3526], ["Ti", 0.5112, 0.9215, 0.8924], ["O", 0.2196, 0.0215, 0.7063], ["O", 0.0693, 0.5674, 0.331], ["O", 0.5939, 0.0726, 0.5081], ["Ti", 0.7173, 0.3642, 0.9539], ["O", 0.333, 0.9157, 0.1529], ["O", 0.633, 0.6775, 0.0533], ["O", 0.1427, 0.7775, 0.7309], ["O", 0.0028, 0.7011, 0.5305], ["O", 0.353, 0.8788, 0.8906], ["O", 0.8374, 0.5522, 0.4247], ["Ti", 0.878, 0.268, 0.154], ["B", 0.1469, 0.0424, 0.9347], ["Ti", 0.2255, 0.5742, 0.0147], ["O", 0.3921, 0.1925, 0.7233], ["Ti", 0.7359, 0.7989, 0.7239], ["Ti", 0.29, 0.5133, 0.6001], ["O", 0.2319, 0.0622, 0.0146], ["Ti", 0.1077, 0.5065, 0.8138], ["Ti", 0.0063, 0.73, 0.681], ["O", 0.0814, 0.9816, 0.3637], ["O", 0.3277, 0.2676, 0.1129], ["O", 0.2489, 0.7219, 0.0369], ["O", 0.2758, 0.6439, 0.5237], ["Ti", 0.5504, 0.6065, 0.6143], ["O", 0.7546, 0.3571, 0.107], ["O", 0.7864, 0.7225, 0.8717], ["O", 0.9768, 0.6055, 0.778], ["O", 0.1401, 0.9268, 0.9106], ["Ti", 0.3322, 0.1141, 0.1316], ["Ti", 0.9794, 0.0888, 0.3929], ["O", 0.9324, 0.2303, 0.021], ["Ti", 0.5078, 0.9296, 0.2087], ["O", 0.3451, 0.125, 0.5001], ["O", 0.0689, 0.3669, 0.8601], ["O", 0.8948, 0.8253, 0.7111], ["Ti", 0.9688, 0.8273, 0.1631], ["B", 0.0414, 0.2141, 0.6201], ["O", 0.8777, 0.95, 0.1494], ["B", 0.5707, 0.7645, 0.0946], ["Ti", 0.9834, 0.2435, 0.8696], ["Ti", 0.2131, 0.9394, 0.286], ["Ti", 0.2797, 0.1492, 0.6386], ["O", 0.5328, 0.3772, 0.1523], ["Ti", 0.1046, 0.4403, 0.2539], ["O", 0.5221, 0.77, 0.1985], ["O", 0.4345, 0.3554, 0.8568], ["Ti", 0.7818, 0.2456, 0.6902], ["Ti", 0.2446, 0.8738, 0.0328], ["Ti", 0.9557, 0.6469, 0.3963], ["O", 0.936, 0.1533, 0.2628], ["Ti", 0.9074, 0.6344, 0.9315], ["O", 0.3863, 0.5159, 0.028], ["O", 0.8215, 0.2991, 0.8416], ["O", 0.7348, 0.1679, 0.1908], ["O", 0.5073, 0.0688, 0.8769], ["O", 0.8098, 0.5247, 0.9536], ["O", 0.0744, 0.5731, 0.963], ["O", 0.2648, 0.0865, 0.269], ["O", 0.1516, 0.2397, 0.6399], ["O", 0.7144, 0.8656, 0.5822], ["O", 0.4249, 0.532, 0.6867], ["O", 0.9753, 0.3771, 0.208], ["O", 0.3148, 0.4023, 0.498], ["O", 0.497, 0.7135, 0.5201], ["O", 0.5099, 0.6528, 0.8626], ["Ti", 0.7289, 0.0084, 0.5352], ["O", 0.2604, 0.5354, 0.8608], ["O", 0.272, 0.8439, 0.39], ["O", 0.8316, 0.0197, 0.4064], ["O", 0.617, 0.2553, 0.9475], ["O", 0.9608, 0.2244, 0.7051], ["O", 0.608, 0.4738, 0.9025], ["O", 0.6115, 0.5019, 0.523], ["O", 0.1229, 0.8773, 0.1566], ["O", 0.3657, 0.4245, 0.3046], ["O", 0.5565, 0.8685, 0.0343], ["O", 0.2067, 0.4785, 0.141], ["O", 0.3449, 0.8455, 0.6427], ["O", 0.4585, 0.96, 0.3519], ["O", 0.9373, 0.7287, 0.0543], ["Ti", 0.472, 0.0992, 0.4183], ["Ti", 0.5169, 0.2218, 0.8225], ["O", 0.0797, 0.1224, 0.8889], ["O", 0.7871, 0.095, 0.644], ["O", 0.4775, 0.0719, 0.1347], ["O", 0.6721, 0.6562, 0.6993], ["Ti", 0.3829, 0.4051, 0.1495], ["O", 0.6593, 0.9561, 0.2465], ["Ti", 0.4369, 0.5043, 0.873], ["Ti", 0.3527, 0.7757, 0.5074], ["Ti", 0.2494, 0.8848, 0.7616], ["B", 0.29, 0.3908, 0.3845], ["O", 0.0063, 0.1772, 0.5149], ["O", 0.1524, 0.4981, 0.6648], ["O", 0.9306, 0.7623, 0.2969], ["O", 0.7954, 0.346, 0.5741], ["Ti", 0.7878, 0.031, 0.2439], ["O", 0.6301, 0.2496, 0.7203], ["O", 0.6239, 0.876, 0.7979], ["Ti", 0.6548, 0.6271, 0.9086], ["Ti", 0.7397, 0.4397, 0.4647], ["O", 0.5241, 0.2094, 0.3217]]}, "structure_after_r2scan": {"lattice_angstrom": [[11.537, 0.052, 0.045], [0.052, 12.095, 0.273], [0.045, 0.273, 11.695]], "sites_fractional": [["Ti", 0.632, 0.2889, 0.2274], ["O", 0.7041, 0.3574, 0.3401], ["O", 0.1834, 0.367, 0.3658], ["Ti", 0.513, 0.9257, 0.8989], ["O", 0.2278, 0.0201, 0.6989], ["O", 0.0651, 0.5764, 0.3237], ["O", 0.5939, 0.0841, 0.503], ["Ti", 0.7174, 0.3556, 0.9568], ["O", 0.3312, 0.9, 0.1543], ["O", 0.6268, 0.6752, 0.0757], ["O", 0.1371, 0.7855, 0.7278], ["O", 0.9976, 0.7007, 0.527], ["O", 0.3554, 0.8789, 0.8892], ["O", 0.8341, 0.5534, 0.4184], ["Ti", 0.89, 0.2639, 0.1613], ["B", 0.1468, 0.0396, 0.9294], ["Ti", 0.2261, 0.5749, 0.0138], ["O", 0.3944, 0.1953, 0.7235], ["Ti", 0.7261, 0.7952, 0.7213], ["Ti", 0.2917, 0.5139, 0.6069], ["O", 0.2342, 0.0571, 0.0076], ["Ti", 0.1066, 0.5043, 0.8162], ["Ti", 0.0034, 0.7303, 0.6774], ["O", 0.0799, 0.9675, 0.3685], ["O", 0.3251, 0.271, 0.1095], ["O", 0.2436, 0.7198, 0.0321], ["O", 0.266, 0.6432, 0.5324], ["Ti", 0.5524, 0.6063, 0.6002], ["O", 0.7592, 0.3487, 0.1096], ["O", 0.7722, 0.7078, 0.8686], ["O", 0.9771, 0.6065, 0.7787], ["O", 0.1392, 0.9279, 0.9082], ["Ti", 0.3243, 0.1203, 0.1222], ["Ti", 0.9886, 0.0813, 0.3976], ["O", 0.9446, 0.2322, 0.0265], ["Ti", 0.5025, 0.932, 0.2109], ["O", 0.3431, 0.1386, 0.4926], ["O", 0.075, 0.3644, 0.8648], ["O", 0.8877, 0.819, 0.7106], ["Ti", 0.9613, 0.8306, 0.154], ["B", 0.0452, 0.2105, 0.621], ["O", 0.8761, 0.9561, 0.1441], ["B", 0.5708, 0.7662, 0.1111], ["Ti", 0.9872, 0.2448, 0.8712], ["Ti", 0.2104, 0.9319, 0.2796], ["Ti", 0.284, 0.1517, 0.6361], ["O", 0.5368, 0.3807, 0.1443], ["Ti", 0.1013, 0.4475, 0.2602], ["O", 0.5246, 0.7773, 0.2165], ["O", 0.4351, 0.3561, 0.8562], ["Ti", 0.7852, 0.2485, 0.6901], ["Ti", 0.2444, 0.8692, 0.0309], ["Ti", 0.9502, 0.6512, 0.3923], ["O", 0.9548, 0.1486, 0.264], ["Ti", 0.9094, 0.6334, 0.9345], ["O", 0.3858, 0.5128, 0.025], ["O", 0.8246, 0.2991, 0.8431], ["O", 0.7452, 0.1696, 0.2034], ["O", 0.5141, 0.07, 0.8767], ["O", 0.8145, 0.5272, 0.9736], ["O", 0.0708, 0.5679, 0.9672], ["O", 0.2517, 0.0789, 0.2552], ["O", 0.156, 0.242, 0.6388], ["O", 0.7063, 0.8819, 0.5872], ["O", 0.4306, 0.537, 0.6904], ["O", 0.9754, 0.3755, 0.218], ["O", 0.3241, 0.4137, 0.5025], ["O", 0.4932, 0.7103, 0.5024], ["O", 0.5201, 0.6447, 0.8664], ["Ti", 0.7296, 0.0201, 0.5398], ["O", 0.2595, 0.5391, 0.8584], ["O", 0.2706, 0.8339, 0.3847], ["O", 0.8346, 0.022, 0.4096], ["O", 0.6172, 0.25, 0.9552], ["O", 0.9627, 0.2283, 0.7043], ["O", 0.6115, 0.4679, 0.9108], ["O", 0.6066, 0.4974, 0.516], ["O", 0.1181, 0.8759, 0.1535], ["O", 0.3732, 0.4181, 0.3055], ["O", 0.5589, 0.8656, 0.0424], ["O", 0.2081, 0.4801, 0.1456], ["O", 0.3468, 0.8392, 0.6402], ["O", 0.4487, 0.9695, 0.3507], ["O", 0.9343, 0.7384, 0.0425], ["Ti", 0.4704, 0.104, 0.4106], ["Ti", 0.5165, 0.2234, 0.8252], ["O", 0.0791, 0.12, 0.8826], ["O", 0.7856, 0.1032, 0.6484], ["O", 0.4675, 0.0657, 0.1236], ["O", 0.6758, 0.6647, 0.6668], ["Ti", 0.3826, 0.4018, 0.149], ["O", 0.6564, 0.9625, 0.2498], ["Ti", 0.4425, 0.5016, 0.8695], ["Ti", 0.3474, 0.7696, 0.5067], ["Ti", 0.2517, 0.884, 0.7565], ["B", 0.2953, 0.3979, 0.3907], ["O", 0.0151, 0.1615, 0.522], ["O", 0.15, 0.4904, 0.6678], ["O", 0.9194, 0.7656, 0.2897], ["O", 0.7996, 0.348, 0.571], ["Ti", 0.789, 0.0291, 0.2477], ["O", 0.6305, 0.2581, 0.7242], ["O", 0.6135, 0.8702, 0.7998], ["Ti", 0.6557, 0.6183, 0.9368], ["Ti", 0.7386, 0.4399, 0.4596], ["O", 0.5207, 0.2058, 0.3037]]}, "notes_on_the_results": {"why_null": "Values of dielectric_dependent_pbe0_with_vibrations that aren't known to be sound are left out."}, "run_times": ["r²SCAN and HSE06 on the channel's crystal in our DFT code (8 atoms): 8 s on 16 vCPUs (Intel Xeon).", "melt and quench of the insulator on the channel with PET-MAD, 10 runs (283 atoms): 676 to 2,225 s each on 16 vCPUs (AMD EPYC, Intel Xeon).", "r²SCAN relaxation of the stack in our DFT code, 10 runs (379 atoms): 234 to 877 s each on 16 vCPUs (AMD EPYC, Intel Xeon).", "melt, quench and vibrations of the glass with PET-MAD, on its energy's gradient, 6 runs (106 atoms): 3,892 to 4,094 s each on 4 vCPUs (AMD EPYC).", "r²SCAN relaxation of the glass in our DFT code, 6 runs (106 atoms): 137 to 436 s each on 16 vCPUs (AMD EPYC, Intel Xeon).", "levels of the glass in our DFT code, once with HSE06 and twice with dielectric-dependent PBE0, 6 runs (106 atoms): 332 to 733 s each on 16 vCPUs (AMD EPYC, Intel Xeon)."]}